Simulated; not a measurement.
{"formula": "BaGdFe2O5", "space_group": "Pmma", "property": "a calculation that gave no result", "of": {"calculation": "a slab", "settings": {"faces": 3, "most_electrons": 3000, "hybrid_electrons": 1650, "states": true, "thickness": 12, "hybrid": true}, "face": "(1 0 1)", "cut": "2 of 2"}, "method": {"name": "a slab, for the crystal as relaxed in r²SCAN+U (U = 2.5 eV on Fe)", "program": "dft"}, "notes": ["The remaining notes are on the crystal's structure and ground state.", "In our tests on oxides, the gap in r²SCAN with a U missed measured ones by 0.5 eV on average, and was about as often too wide as too narrow.", "r²SCAN+U can choose the wrong magnetic order, or give one to a crystal that really has none."], "caution": "Some of these results are doubtful; see the notes after them.", "structure": {"cell": {"a": 8.117, "b": 3.861, "c": 7.597}, "sites": [["Ba", "2a", 0, 0, 0], ["Gd", "2c", 0, 0, 0.5], ["Fe", "2f", 0.25, 0.5, 0.2529], ["Fe", "2f", 0.25, 0.5, 0.7326], ["O", "2e", 0.25, 0, 0.3114], ["O", "2e", 0.25, 0, 0.6811], ["O", "2f", 0.25, 0.5, 0.0046], ["O", "4j", 0.0131, 0.5, 0.3087]], "relaxed_in": "r²SCAN+U (U = 2.5 eV on Fe)", "starting_structure": "a measured one from the Crystallography Open Database"}, "ground_state": {"method": "r²SCAN+U", "program": "dft", "energy_above_hull_meV_per_atom": 12, "magnetic_order": "antiferromagnetic"}, "notes_on_the_results": {"notes": ["Those differ slightly, which adds to the error of any difference between the runs, and can by itself fail a check.", "The slab of (1 0 1) gave no values. A run needed more time or memory than it was given.", "The remaining notes are on the crystal's structure and ground state.", "The lowest calculated mixture of competing phases rests on the fitted energy of Fe, with which that metal's compounds are usually off by 0.1 eV for each of its atoms, and seldom by over 0.3. Alloys and other metal-rich compounds of Fe are left out in r²SCAN+U, and one of them might lower the mixture."]}, "run_times": {"this_calculation": ["The learned potential PET-OMat, first guess at the structure, which DFT may not use (36 atoms): 8 s on 4 vCPUs (AMD EPYC).", "The learned potential PET-OMat, screening and relaxations of candidate slabs, 5 runs: from 9 s (at most 96 atoms) to 6.7 min (at most 200 atoms, 7 faces) on 16 vCPUs (AMD EPYC), summing to 17 min.", "r²SCAN+U single point (108 atoms, 9 k-points, spin-polarised, cell with vacuum): 28 min on 32 vCPUs (Intel Xeon).", "r²SCAN+U single point, 11 runs (spin-polarised): from 39 s (36 atoms, 36 k-points) to 28 min (108 atoms, 6 k-points, cell with vacuum) on 16 vCPUs, summing to 72 min.", "r²SCAN+U single point (108 atoms, 49 k-points, spin-polarised, cell with vacuum): 61 min on 32 vCPUs (Intel Xeon).", "r²SCAN+U single point, with its SCF unconverged, 2 runs (108 atoms, 6 k-points, spin-polarised, cell with vacuum): 74 min to 3.2 h each on 32 vCPUs (Intel Xeon).", "r²SCAN+U single point, out of memory, 2 runs (108 atoms, spin-polarised, cell with vacuum): 10 s (6 k-points) and 25 s (35 k-points) on 32 vCPUs (Intel Xeon).", "r²SCAN+U relaxation in a fixed cell, 2 runs (spin-polarised, cell with vacuum): 56 min (72 atoms, 6 k-points, 8 steps) and 4.1 h (108 atoms, 3 k-points, 15 steps) on 16 vCPUs (Intel Xeon).", "r²SCAN+U relaxation in a fixed cell, 3 runs (spin-polarised): from 3.6 min (36 atoms, 42 k-points, 7 steps) to 14 min (108 atoms, 6 k-points, cell with vacuum, 6 steps) on 16 vCPUs (Intel Xeon), summing to 22 min.", "r²SCAN+U relaxation in a fixed cell (180 atoms, 3 k-points, spin-polarised, cell with vacuum, 7 steps): 10 min on 32 vCPUs (Intel Xeon).", "r²SCAN+U single point with band energies, 3 runs (spin-polarised): from 44 s (36 atoms, 3×3×3 k-mesh, bands at 1 k-point) to 44 min (180 atoms, 6 k-points, bands at 17 k-points, cell with vacuum) on 16 vCPUs (Intel Xeon), summing to 55 min.", "HSE06 single point with band energies (36 atoms, 3×3×3 k-mesh, bands at 4 k-points, spin-polarised): 3.7 min on 32 vCPUs (Intel Xeon).", "HSE06 single point, with its SCF unconverged, 3 runs (spin-polarised, cell with vacuum): from 29 min (72 atoms, 4 k-points) to 75 min (108 atoms, 2 k-points) on 32 vCPUs (Intel Xeon), summing to 2.5 h.", "HSE06 single point (72 atoms, 4 k-points, spin-polarised, cell with vacuum): 2.5 h on 32 vCPUs (Intel Xeon).", "Together these used 484 vCPU-hours."]}}